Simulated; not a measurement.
{"formula": "Nb5Ge3", "space_group": "I4/mcm", "property": "lattice thermal conductivity", "of": {"temperature_K": 300}, "method": {"name": "the phonons' Boltzmann equation with three-phonon, four-phonon and isotope scattering but none by electrons, and wave-like tunnelling between branches, on forces from r²SCAN", "program": "The DFT code, phono3py 4.13 and FourPhonon 1.3, with our own scripts for the force constants", "known_error": "In our test on six metals, against the lattice's part in published calculations that have the electrons' scattering, three came within 15% and three were about 2 to 4 times too high, and four carbides and nitrides that we checked for their high values were 4 to 9 times too high."}, "notes": ["The conductivity is a mean over directions, for the perfect lattice as it is at 0 K, whether or not that survives to this temperature.", "The force constants were fitted to the forces in 68 randomly displaced supercells, without the long-range forces of Born charges, which need a gap.", "In r²SCAN the crystal has no gap, or one of under 0.1 eV. Heat that electrons carry, which is most of a good metal's, is left out, and so is their scattering of phonons. In our test, InAs, InSb and black phosphorus, whose calculated gaps are under 0.1 eV, came within 13% of their measured conductivities. Cu, TiC and θ-TaN came within 15% of the lattice's part in published calculations that have that scattering, but W was 4 times as high. Al was about 2 to 3.5 times as high as published even without it. TiN, HfN, TaC and NbC, which were checked for their high values, were 4 to 9 times as high as published lattice parts.", "The strongest bonds set the cubic forces' share, which says little of a loosely held atom.", "The carriers' medians are weighted by the heat that each mode carries, and that of the free path needn't be the product of the other two. These medians follow whichever modes still carry the heat, so more scattering can raise them.", "Branches are counted from the lowest at each wavevector.", "The phonons' mesh has 490 wavevectors, and a listed mode's share of the heat is that of all its equivalent wavevectors together. The modes nearest Γ also stand for the longer waves that the mesh misses, so their shares, and those of the lowest frequencies, depend on the mesh.", "Tunnelling between branches is in the conductivity, and is left out of the shares of the heat and of the medians. Tunnelling isn't calculated again for any figure in grains, with one isotope or without four-phonon scattering.", "The grains' walls are taken to scatter every phonon.", "The heat capacity and the diffusivity too are the vibrations' alone.", "The supercells' electrons are smeared by 0.2 eV, which weakens any anomaly that comes from the Fermi surface.", "Wavevectors q are in the reciprocal axes of the conventional cell."], "caution": "Some of these results are doubtful; see the notes after them.", "structure": {"cell": {"a": 6.685, "c": 12.029}, "sites": [["Nb", "4c", 0, 0, 0], ["Nb", "16l", 0.1633, 0.6633, 0.1521], ["Ge", "4a", 0, 0, 0.25], ["Ge", "8h", 0.3656, 0.8656, 0]], "relaxed_in": "r²SCAN", "starting_structure": "a calculated one from the Materials Project"}, "values": {"conductivity_W_per_m_K": 12, "conductivity_by_axis_W_per_m_K": {"a": 13, "b": 13, "c": 10}, "isotopically_pure_conductivity_W_per_m_K": 13, "conductivity_in_100_nm_grains_W_per_m_K": 7.6, "lattice_thermal_diffusivity_mm2_per_s": 5.4, "isochoric_heat_capacity_MJ_per_m3_K": 2.28, "heat_carriers": {"median_free_path_nm": 49, "median_speed_km_per_s": 3.1, "median_lifetime_ps": 17, "percent_of_heat_capacity_that_carries_half_the_heat": 1.6}, "frequency_below_which_heat_is_carried_cm-1": {"50%": 88, "90%": 190}, "percent_of_heat_by_frequency_cm-1": {"0 to 50": 21, "50 to 75": 19, "75 to 100": 21, "100 to 125": 12, "125 to 150": 7, "150 to 175": 6, "175 to 200": 6, "200 to 225": 5, "over 225": 3}, "percent_of_heat_by_branch": {"1": 20, "2": 19, "3": 26, "4": 3, "5": 1, "6": 2, "7 to 48": 29}, "modes_that_carry_the_most_heat": [{"branch": 3, "at": "q = (1/7, 0, 0)", "equivalent_wavevectors": 4, "frequency_cm-1": 47, "speed_km_per_s": 6.4, "lifetime_ps": 46, "percent_of_heat": 4.0}, {"branch": 3, "at": "q = (1/7, 0, 1/5)", "equivalent_wavevectors": 8, "frequency_cm-1": 57, "speed_km_per_s": 6.1, "lifetime_ps": 28, "percent_of_heat": 3.4}, {"branch": 3, "at": "q = (2/7, 1/7, 1/5)", "equivalent_wavevectors": 16, "frequency_cm-1": 102, "speed_km_per_s": 5.0, "lifetime_ps": 20, "percent_of_heat": 2.4}, {"branch": 3, "at": "q = (1/7, 1/7, 1/5)", "equivalent_wavevectors": 8, "frequency_cm-1": 72, "speed_km_per_s": 5.8, "lifetime_ps": 24, "percent_of_heat": 2.4}, {"branch": 3, "at": "q = (0, 0, 1/5)", "equivalent_wavevectors": 2, "frequency_cm-1": 34, "speed_km_per_s": 6.0, "lifetime_ps": 80, "percent_of_heat": 2.1}, {"branch": 3, "at": "q = (1/7, 0, 2/5)", "equivalent_wavevectors": 8, "frequency_cm-1": 80, "speed_km_per_s": 5.5, "lifetime_ps": 25, "percent_of_heat": 1.9}, {"branch": 2, "at": "q = (1/7, 0, 1/5)", "equivalent_wavevectors": 8, "frequency_cm-1": 33, "speed_km_per_s": 3.6, "lifetime_ps": 44, "percent_of_heat": 1.9}, {"branch": 1, "at": "q = (1/7, 0, 1/5)", "equivalent_wavevectors": 8, "frequency_cm-1": 32, "speed_km_per_s": 3.5, "lifetime_ps": 46, "percent_of_heat": 1.9}], "heat_capacity_weighted_anharmonic_linewidth_percent_of_frequency": 0.31, "cubic_forces_at_classical_thermal_displacements_percent_of_harmonic": 12, "four_phonon_percent_of_heat_carrying_phonons_scattering": 4, "tunnelling_percent_of_conductivity": 2}, "ground_state": {"method": "r²SCAN", "program": "dft", "energy_above_hull_meV_per_atom": 0, "magnetic_order": "none"}, "notes_on_the_results": {"notes": ["Its phonons live so long that scattering by electrons, which is left out, may well dominate. So the conductivity may be several times too high, and fall too fast with temperature.", "The conductivity would be 5% higher without four-phonon scattering, and unchanged in the relaxation-time approximation.", "Our own correction for the longest sound waves, which phono3py's mesh samples poorly, gives 10% of the conductivity.", "A separate calculation of its harmonic spectrum, by frozen waves, found no imaginary mode at its own wavevectors."]}, "run_times": {"this_property": ["Drawing of randomly displaced supercells: 2 s on 4 vCPUs (AMD EPYC).", "r²SCAN single point, 72 runs: from 20 s (48 atoms, 16 k-points) to 2.1 min (80 atoms, 50 k-points) on 16 vCPUs (AMD EPYC), summing to 66 min.", "phono3py and FourPhonon, phonon Boltzmann transport with three-phonon scattering and randomly sampled four-phonon processes, after a fit of force constants to given forces (16 atoms, 490 three-phonon q-points): 3.9 min on 16 vCPUs (AMD EPYC).", "Together these used 19 vCPU-hours."]}}